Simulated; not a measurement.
{"material": "amorphous SiO₂/largely crystalline HfO₂ with an oxide layer of 50% Ac and 50% Hg", "family": "dipole layers between amorphous silica and largely crystalline hafnia", "design": {"dopant": "Hg", "codopant": "Ac", "share": 50}, "added_cations_1e14_per_cm2": {"Ac": 3.63, "Hg": 3.63}, "method": "Learned potentials made this structure. NEP89 quenched the two films, and PET-MAD relaxed them, and then, with every mass set to 25 u, melted the middle of the stack at 5000 K, held it at 3200 K for 4.5 ps, cooled it to 1400 K in 9 ps and then to 100 K, and relaxed it. r²SCAN at 500 eV (PAW, Γ point, dipole correction) then relaxed it for up to 12 steps, towards 0.12 eV/Å. Atoms tagged 0 stayed where the potentials put them, and those tagged 2 moved as one body. The undoped stacks' and crystalline oxides' values were calculated beforehand in the DFT code, with the same PAW files. A threshold shift is the vacuum step of a blank, which is the same stack with a layer of HfO₂, less this stack's.", "check_against_measurements": "This method missed its check: for six elements, differences between mean shifts were 0.32 V off, where 0.25 was allowed and predicting no change gives 0.44. That supports a large change's direction, and not its size. The other quantities are unchecked. No measured shift was compared for Ac. No measured shift was compared for Hg.", "limits": "There is no silicon channel, gate metal or fixed charge, and the layer was put at the interface by hand. The potentials have no explicit long-range electrostatics. PET-MAD's energies favour large dipoles more than r²SCAN's do, so it probably exaggerates differences between layers. The slab's free faces can set its gap. The melt's height is fixed by an assumed volume for each oxide, which the added thickness mostly repeats.", "note": "This is one small glass. Its step scatters from glass to glass by 0.6 to 1.2 V, depending on the layer, so only the mean of many is a prediction. A state's shares are as the DFT code divides it among the atoms, and another division would give other shares.", "zero_of_the_shifts": "The blank only adds HfO₂ to HfO₂, which should shift nothing, yet its vacuum step lies 0.26 ± 0.05 V from that of the stack with no layer, for an unknown cause. So the zero of these shifts is unsure by about that much, and those from the blank were mostly more negative than the measured ones.", "r2SCAN": {"vacuum_step_hafnia_less_silica_eV": -0.544, "slab_gap_eV": 2.575, "highest_filled_state_shares": {"Si": 0.0, "O": 0.95, "Hf": 0.05, "Ac": 0.0, "Hg": 0.0}, "lowest_empty_state_shares": {"Si": 0.02, "O": 0.51, "Hf": 0.03, "Ac": 0.02, "Hg": 0.42}, "threshold_shift_V": -0.704, "largest_force_left_eV_per_angstrom": 1.299, "dopants": {"Ac": {"effective_coordination_number": 5.81, "oxygen_bond_angstrom": 2.532, "share_of_its_oxygens_on_Si": 0.5, "share_of_its_oxygens_on_Hf": 0.59}, "Hg": {"effective_coordination_number": 2.69, "oxygen_bond_angstrom": 2.102, "share_of_its_oxygens_on_Si": 0.73, "share_of_its_oxygens_on_Hf": 0.27}}, "Si_O_Si_bridges": 42, "oxygens_on_one_Si": 12, "O_O_bonds": 0}, "structure_from_the_learned_potentials": {"cell_angstrom": [10.5, 10.5, 29.0], "elements": "Si O O O O O O Si O Si O O Si O Si Si O O O O O O O Si O Si Si Si O Si O O Si O Si O O O Si Si O O O O O O Si Si O O O O O O Si Si O O O O O Si Si O O O O Si O Si O Si Hf O O Hf O O Hf Hf Hf O O Hf O O Hf O O O O O O Hf Hf O O Hf O O O O O O O O Hf O O Hf O O Hf Hf O O Hf O O O O O O Hf O Hf O O O Hf O O O Hf Hf Hf Hf O O O O O Hf Hf O O Ac O Hg O O Ac Ac Hg O O O O Ac O Hg Hg", "tags": "111010101010111010011001010101100011111010010110000111001101001101000001211112221112221121212212111211121112221221221211222121111212212121212222111111111111111111", "positions_angstrom": [[7.664, 3.847, 11.762], [1.629, 8.688, 9.203], [7.387, 7.651, 16.364], [4.388, 4.452, 5.957], [2.34, 7.627, 11.442], [7.135, 4.186, 5.89], [2.633, 2.618, 11.623], [8.097, 5.47, 6.266], [10.088, 2.928, 14.589], [2.338, 1.19, 5.702], [6.48, 1.24, 9.707], [5.652, 2.505, 7.335], [5.277, 7.248, 9.502], [6.736, 6.478, 9.846], [10.246, 3.957, 13.292], [0.326, 8.301, 8.327], [6.273, 4.417, 12.297], [5.387, 7.601, 7.935], [7.51, 8.94, 6.868], [6.76, 10.454, 12.186], [1.86, 5.024, 10.704], [2.685, 3.723, 7.67], [7.8, 0.941, 7.459], [1.412, 3.485, 10.918], [9.202, 10.196, 5.313], [7.44, 0.85, 10.986], [0.176, 9.542, 5.644], [8.616, 6.758, 15.748], [9.549, 5.746, 5.565], [3.258, 1.266, 10.929], [8.324, 8.084, 11.735], [5.148, 8.707, 5.673], [6.307, 1.23, 8.107], [0.181, 9.492, 7.259], [1.718, 8.961, 10.793], [7.813, 2.22, 11.748], [9.549, 8.235, 9.317], [3.952, 6.299, 9.73], [7.334, 5.197, 9.024], [5.132, 10.328, 5.93], [8.762, 4.451, 12.809], [1.743, 5.409, 5.73], [5.978, 4.854, 8.171], [0.192, 3.198, 11.901], [0.517, 6.892, 7.536], [3.444, 1.68, 9.367], [2.999, 6.162, 11.058], [0.481, 6.482, 5.962], [0.49, 7.967, 5.177], [2.345, 2.781, 5.244], [3.814, 0.568, 5.384], [5.247, 8.352, 10.641], [0.229, 9.152, 11.442], [0.807, 5.082, 13.656], [2.765, 4.144, 6.099], [6.256, 7.944, 6.604], [7.91, 4.228, 10.172], [4.85, 9.419, 13.592], [8.501, 5.274, 7.841], [2.453, 10.373, 11.075], [6.557, 0.323, 5.267], [7.849, 10.387, 6.198], [5.373, 0.301, 12.967], [8.676, 10.452, 10.48], [1.267, 0.123, 5.072], [1.113, 2.751, 9.481], [5.297, 0.058, 7.555], [2.272, 2.344, 8.415], [1.971, 1.234, 7.285], [5.749, 4.013, 6.781], [7.004, 6.656, 5.986], [9.222, 8.929, 10.773], [9.896, 2.304, 23.493], [1.61, 0.539, 20.091], [8.605, 1.163, 16.55], [0.753, 5.761, 19.755], [6.935, 9.306, 18.316], [3.498, 4.053, 23.919], [2.055, 7.552, 22.398], [4.646, 5.801, 23.485], [5.561, 9.351, 19.792], [5.434, 4.032, 16.338], [10.118, 4.245, 19.142], [9.894, 5.804, 23.501], [5.896, 5.802, 21.9], [5.938, 0.551, 23.867], [0.736, 2.515, 19.741], [1.849, 4.127, 20.386], [8.746, 7.555, 23.928], [4.422, 2.021, 17.953], [8.749, 0.56, 23.927], [1.908, 7.567, 20.237], [8.747, 4.052, 23.923], [4.644, 9.299, 23.491], [8.126, 0.508, 18.468], [0.645, 9.297, 21.916], [4.563, 5.969, 17.861], [5.631, 2.314, 19.762], [1.967, 2.517, 18.192], [0.689, 4.055, 23.866], [9.885, 7.288, 19.728], [2.791, 4.193, 15.814], [4.434, 0.591, 20.024], [3.173, 9.3, 22.104], [5.523, 1.492, 14.098], [1.924, 5.895, 18.134], [5.947, 5.989, 16.335], [8.425, 2.305, 22.104], [0.689, 0.554, 23.866], [7.311, 7.554, 22.394], [7.162, 5.836, 18.271], [3.497, 7.552, 23.918], [9.896, 9.303, 23.503], [3.701, 3.862, 17.59], [8.424, 9.306, 22.116], [3.17, 5.802, 22.102], [5.77, 5.716, 19.764], [0.652, 2.303, 21.91], [4.54, 4.065, 19.551], [7.049, 0.526, 20.282], [0.644, 5.807, 21.914], [3.176, 2.301, 22.109], [5.938, 4.059, 23.866], [0.555, 9.107, 19.751], [3.498, 0.55, 23.922], [3.2, 7.628, 18.319], [1.76, 9.187, 18.214], [4.603, 7.513, 19.88], [9.593, 1.672, 19.082], [7.312, 0.555, 22.399], [9.454, 9.445, 18.59], [8.423, 5.805, 22.113], [5.937, 7.548, 23.862], [8.244, 7.682, 18.507], [7.309, 4.055, 22.394], [3.02, 0.557, 18.328], [4.644, 2.302, 23.498], [7.135, 7.557, 20.248], [5.898, 2.308, 21.915], [9.379, 7.308, 14.476], [0.688, 7.554, 23.876], [5.899, 9.298, 21.909], [2.06, 4.052, 22.393], [2.061, 0.551, 22.395], [3.826, 5.747, 12.348], [7.859, 5.299, 15.612], [4.438, 4.009, 13.832], [3.115, 7.594, 16.274], [1.088, 1.833, 15.444], [2.531, 0.672, 16.251], [6.974, 4.038, 20.309], [8.485, 3.77, 17.535], [1.373, 6.128, 15.686], [7.062, 1.27, 15.352], [4.563, 1.104, 11.825], [6.934, 2.186, 18.277], [4.268, 9.413, 18.146], [9.619, 6.601, 17.052], [6.251, 7.34, 12.546], [5.272, 6.212, 14.548], [0.453, 8.865, 13.99], [2.968, 9.346, 14.875]]}, "structure_after_r2SCAN": {"cell_angstrom": [10.5, 10.5, 29.0], "elements": "Si O O O O O O Si O Si O O Si O Si Si O O O O O O O Si O Si Si Si O Si O O Si O Si O O O Si Si O O O O O O Si Si O O O O O O Si Si O O O O O Si Si O O O O Si O Si O Si Hf O O Hf O O Hf Hf Hf O O Hf O O Hf O O O O O O Hf Hf O O Hf O O O O O O O O Hf O O Hf O O Hf Hf O O Hf O O O O O O Hf O Hf O O O Hf O O O Hf Hf Hf Hf O O O O O Hf Hf O O Ac O Hg O O Ac Ac Hg O O O O Ac O Hg Hg", "tags": "111010101010111010011001010101100011111010010110000111001101001101000001211112221112221121212212111211121112221221221211222121111212212121212222111111111111111111", "positions_angstrom": [[7.657, 3.876, 11.734], [1.652, 8.688, 9.168], [7.341, 7.627, 16.233], [4.388, 4.452, 5.957], [2.267, 7.534, 11.399], [7.135, 4.186, 5.89], [2.612, 2.556, 11.624], [8.097, 5.47, 6.266], [10.251, 3.324, 14.623], [2.338, 1.19, 5.702], [6.49, 1.252, 9.712], [5.652, 2.505, 7.335], [5.256, 7.239, 9.488], [6.731, 6.5, 9.842], [10.253, 4.087, 13.186], [0.326, 8.301, 8.327], [6.289, 4.435, 12.3], [5.387, 7.601, 7.935], [7.51, 8.94, 6.868], [6.79, 10.447, 12.18], [1.876, 4.959, 10.657], [2.685, 3.723, 7.67], [7.8, 0.941, 7.459], [1.422, 3.427, 10.892], [9.202, 10.196, 5.313], [7.437, 0.884, 10.999], [0.176, 9.542, 5.644], [8.53, 6.618, 15.824], [9.549, 5.746, 5.565], [3.319, 1.258, 10.92], [8.57, 8.005, 11.817], [5.148, 8.707, 5.673], [6.307, 1.23, 8.107], [0.181, 9.492, 7.259], [1.819, 8.95, 10.742], [7.852, 2.247, 11.756], [9.542, 8.24, 9.31], [3.928, 6.277, 9.648], [7.328, 5.217, 9.017], [5.132, 10.328, 5.93], [8.796, 4.594, 12.685], [1.743, 5.409, 5.73], [5.978, 4.854, 8.171], [0.21, 3.204, 11.9], [0.517, 6.892, 7.536], [3.464, 1.702, 9.362], [3.026, 6.092, 10.989], [0.481, 6.482, 5.962], [0.49, 7.967, 5.177], [2.345, 2.781, 5.244], [3.814, 0.568, 5.384], [5.156, 8.337, 10.625], [0.306, 9.186, 11.393], [0.776, 5.347, 13.346], [2.765, 4.144, 6.099], [6.256, 7.944, 6.604], [7.91, 4.234, 10.148], [4.82, 9.421, 13.559], [8.501, 5.274, 7.841], [2.567, 10.331, 11.062], [6.557, 0.323, 5.267], [7.849, 10.387, 6.198], [5.402, 0.295, 12.978], [8.662, 10.457, 10.485], [1.267, 0.123, 5.072], [1.09, 2.698, 9.47], [5.297, 0.058, 7.555], [2.272, 2.344, 8.415], [1.971, 1.234, 7.285], [5.749, 4.013, 6.781], [7.004, 6.656, 5.986], [9.256, 8.979, 10.735], [9.835, 2.305, 23.478], [1.553, 0.548, 20.09], [8.636, 1.248, 16.605], [0.706, 5.739, 19.781], [6.888, 9.278, 18.28], [3.437, 4.054, 23.905], [1.995, 7.553, 22.383], [4.586, 5.802, 23.471], [5.522, 9.349, 19.772], [5.315, 4.066, 16.384], [10.073, 4.25, 19.179], [9.833, 5.804, 23.487], [5.835, 5.803, 21.886], [5.877, 0.552, 23.852], [0.635, 2.514, 19.749], [1.807, 4.108, 20.366], [8.685, 7.556, 23.913], [4.268, 2.066, 17.998], [8.689, 0.561, 23.913], [1.857, 7.568, 20.182], [8.686, 4.053, 23.908], [4.584, 9.3, 23.477], [8.072, 0.494, 18.463], [0.585, 9.298, 21.901], [4.458, 6.047, 17.837], [5.525, 2.3, 19.756], [1.82, 2.468, 18.146], [0.628, 4.056, 23.851], [9.839, 7.297, 19.744], [2.678, 4.054, 15.783], [4.332, 0.56, 20.002], [3.113, 9.301, 22.089], [5.582, 1.474, 14.105], [1.914, 5.8, 18.15], [5.841, 6.009, 16.35], [8.364, 2.306, 22.089], [0.629, 0.554, 23.851], [7.25, 7.555, 22.38], [7.01, 5.936, 18.261], [3.437, 7.552, 23.904], [9.836, 9.304, 23.488], [3.573, 3.897, 17.616], [8.363, 9.307, 22.102], [3.109, 5.803, 22.088], [5.663, 5.75, 19.778], [0.592, 2.304, 21.896], [4.474, 4.102, 19.539], [6.957, 0.5, 20.264], [0.583, 5.807, 21.899], [3.116, 2.302, 22.094], [5.878, 4.059, 23.852], [0.492, 9.119, 19.751], [3.438, 0.551, 23.908], [3.112, 7.62, 18.37], [1.698, 9.222, 18.209], [4.517, 7.53, 19.896], [9.442, 1.684, 19.213], [7.251, 0.556, 22.385], [9.412, 9.435, 18.571], [8.362, 5.806, 22.098], [5.877, 7.549, 23.847], [8.206, 7.687, 18.556], [7.248, 4.056, 22.379], [2.941, 0.562, 18.405], [4.584, 2.303, 23.484], [7.069, 7.578, 20.248], [5.838, 2.309, 21.901], [9.512, 7.044, 14.679], [0.627, 7.555, 23.861], [5.838, 9.299, 21.894], [1.999, 4.052, 22.379], [2.0, 0.552, 22.38], [3.888, 5.717, 12.255], [7.732, 5.202, 15.666], [4.479, 3.94, 13.892], [2.862, 7.517, 16.229], [1.11, 1.993, 15.439], [2.495, 0.732, 16.184], [6.925, 4.029, 20.211], [8.246, 3.793, 17.779], [1.192, 5.921, 15.789], [7.148, 1.281, 15.337], [4.618, 1.14, 11.825], [6.752, 2.047, 18.237], [4.193, 9.384, 18.094], [9.475, 6.473, 17.166], [6.086, 7.341, 12.603], [5.184, 6.212, 14.544], [-0.095, 7.196, 12.619], [3.191, 9.413, 15.386]]}, "run_times": ["melt and quench of 2 cells with the learned potential PET-MAD, 64 runs (162 atoms): 2,187 to 12,971 s each on 4 vCPUs (AMD EPYC, Intel Xeon).", "r²SCAN relaxation, 117 runs (162 atoms): 395 to 4,771 s each on 16 vCPUs (AMD EPYC, Intel Xeon).", "HSE06 single point (162 atoms): 1,364 s on 16 vCPUs (AMD EPYC)."]}